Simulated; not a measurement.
{"formula": "Zr2PdZn", "space_group": "P4/mmm", "property": "magnetic ground state among collinear orders", "method": {"name": "r²SCAN", "program": "dft", "known_error": "On metals with no moment on V to Ni or in an f shell in our tests, it told rightly whether a magnet has a net moment or is an antiferromagnet in 4 of 7, gave moments to 7 of 18 that have no magnetic order, and made weak magnets' moments several times too large. Its competing phases and elements may have used any of our builds. Put on one zero, their energies agreed within 0.13 meV per atom in nine of ten, but about one magnetic run in fifty ended in another state."}, "notes": ["The moments are spins alone, and a site's is that within a sphere whose radius is about 0.4 of its atom's shortest bond."], "caution": "Some of these results are doubtful; see the notes after them.", "structure": {"cell": {"a": 4.481, "c": 3.688}, "sites": [["Zr", "2e", 0, 0.5, 0.5], ["Pd", "1a", 0, 0, 0], ["Zn", "1c", 0.5, 0.5, 0]], "relaxed_in": "r²SCAN", "starting_structure": "a calculated one from the Alexandria database"}, "values": {"magnetic_order": "antiferromagnetic", "kind_of_order_is_decided_in_this_method": false, "net_moment_μB_per_formula_unit": 0.0, "site_moments_μB": {"Zr": [0.34, -0.34]}, "list_of_orders": [{"order": "the ground state's order (spins opposed in all of the Zr–Zr pairs at 3.80 Å)", "energy_meV_per_magnetic_atom": -4.4}, {"order": "parallel spins (0.1 μB on Zr)", "energy_meV_per_magnetic_atom": -1.7}, {"order": "no moments", "energy_meV_per_magnetic_atom": 0}]}, "ground_state": {"method": "r²SCAN", "program": "dft", "energy_above_hull_meV_per_atom": 74}, "notes_on_the_results": {"notes": ["By their coarse meshes of k-points, the list's energies can be several meV off.", "The magnetic order is undecided, since the lowest states are too close to rank with confidence. One of them has a net moment of 0.4 μB per formula unit, and the values are for another. Spins are parallel out to 3.17 Å, and opposed in all of the Zr–Zr pairs at 3.69 Å and in none at 4.48 Å. The spins form alternating (001) layers, 3.7 Å apart. Only some starts reach its moments, and DFT often gives such a metal moments that the real one lacks, so this one's may not be real.", "This is the lowest state found from eight collinear starts. The list's distances and energies, per Zr, are from rougher runs with fewer k-points, on the structure relaxed from parallel spins. With the two compared states relaxed and with the full k-points, this state lies 6.0 meV per Zr below parallel spins."]}}